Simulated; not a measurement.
{"step": "CH3C(C)CHC(CH)CH3* → CH3C(C)CHC(C)CH3* + H*", "face": "Ru(0001)", "about": "Part of a network of reactions for the thermal atomic layer deposition of Ru on itself. The slab was cut from the crystal at rev-vdW-DF2's lattice (a = 2.711, c = 4.276 Å), and is 6.4 Å thick, with its lowest 50% of atoms held. In rev-vdW-DF2's tests of this slab with Cl, CO and an adatom, a finer k-mesh than the energies' moved an energy of adsorption by up to 0.01 eV (0.5%), a wider cell (where the site was the same) by 0.01 eV (0.6%), and more held layers by 0.07 eV (3.3%), where the percentages are of those energies' mean size.", "method": "Plane-wave PAW DFT in our DFT code. rev-vdW-DF2 made the structures and vibrations, from starts that learned potentials proposed, and r²SCAN+rVV10, optB88-vdW and RPBE are single points on those structures. optB88-vdW is close kin to rev-vdW-DF2, so their agreement shows little, and RPBE has no dispersion, so it binds large fragments too weakly. A star marks what is adsorbed. Each fragment is alone in its cell on a clean face, where a film that grows is crowded and rough. Energies are electronic, with no zero-point energy unless they say so. The slab is Ru64, with its lowest 32 atoms held, in a cell of 1.02 nm² by 25 Å, with a dipole correction. Its k-mesh is 2×2 shifted for structures and 3×3 shifted for energies, which are extrapolated from a Gaussian smearing of 0.2 eV. Each energy had a search for lower electronic states. rev-vdW-DF2's also tested for a magnet, and the other methods have spin only where it found one. Wavenumbers are with the slab held still, so by the reduced mass the stretch of a bond to one of its atoms is too low, by up to about half where that atom is much the lighter. Reactants and products are each at their lowest found, and apart, from runs that aren't among those timed here. Atoms count as bonded within 1.22 times the sum of their covalent radii plus 0.1 Å, and hollows of different stacking aren't told apart.", "search": "The learned potential PET-MAD began 18 scans and 40 guesses with the bonds half made, and refined the lowest, which it also tried at 24 other places. Another learned potential climbed from 32 copies of the lowest tops. DFT tried 2 of the lowest paths, and a lower one may exist. Moves between sites and conformers are taken to be faster than the step. One calculator jumped between all these structures, which is the likely cause of any warning on its trajectory's energy.", "known_errors": ["Against 15 barriers of small molecules on Ru, Rh, Ir and NiAl, derived from measurements (three are those of functionals that match molecular beams, one of them RPBE), the mean absolute error was 0.41 eV (46% of the mean size) in rev-vdW-DF2, 0.50 (55%) in r²SCAN+rVV10, 0.35 (39%) in optB88-vdW and 0.16 (18%) in RPBE. On average rev-vdW-DF2 put the 7 from the gas 0.56 eV (77%) too low, the 5 splittings on the surface 0.29 eV (31%) too low and the 3 recombinations 0.28 eV (22%) too high. In rev-vdW-DF2, 29 differences between them of over 0.2 eV (0.87 on average) were 58% off, and 86% had the right sign. So rev-vdW-DF2 missed our pass mark (0.2 eV and 25%, with differences under 50% off and 85% right in sign). RPBE met it. Trends between faces are barely tested. No measured case had a halogen, a precursor or a large ligand, or was on Mo or a silicide.", "A random 162 steps were searched again on PET-MAD alone, about three times as hard and from another seed. In rev-vdW-DF2 its top was over 0.1 eV lower (about 14% of a typical barrier) in 24, and that much higher in 11. Only 10 of the lower ones were converged saddles that lead to the products, and those were at most 0.5 eV lower.", "As a test of the program alone, VASP made r²SCAN+rVV10 single points on the same structures for 1099 steps of smaller fragments without spin. Its barriers differed from our DFT code's by a mean 0.004 eV (0.6% of their mean size), and by at most 0.03."], "outcome": "The top is a saddle that was converged on DFT's forces, with a negative curvature along its mode. DFT relaxations from its two sides gave the structures before and after it. Those could stop at 0.05 eV/Å, so either may be a shelf and no true minimum.", "top_above_the_reactants_eV": {"rev-vdW-DF2": 0.16, "r²SCAN+rVV10": 0.16, "optB88-vdW": 0.19, "RPBE": 0.17, "range": "0.03 eV, 18% of their mean size (0.03 eV without RPBE)"}, "reaction_energy_eV": {"rev-vdW-DF2": -0.4, "r²SCAN+rVV10": -0.44, "optB88-vdW": -0.39, "RPBE": -0.4, "range": "0.05 eV, 12% of their mean size (0.05 eV without RPBE)", "signs": "agree"}, "rates": {"about": "By transition-state theory, at kT/h over the highest in free energy of the top and the two sides, with no tunnelling, diffusion or count of equivalent paths. Where two fragments meet, a constant is per site, and is to be multiplied by both coverages. The adsorbate's atoms vibrate harmonically on a rigid slab, with imaginary modes and those under 50 cm⁻¹ raised to that, which understates the entropy of what is loosely bound.", "°C": [200, 300, 400], "forward": {"rev-vdW-DF2_zero_point_change_to_the_top_eV": -0.1, "rev-vdW-DF2_prefactor_over_the_top_at_300_°C_per_s": "1.1e+13", "log10_rate_constant_per_s": {"rev-vdW-DF2": [12.3, 12.5, 12.6], "r²SCAN+rVV10": [12.4, 12.6, 12.7], "optB88-vdW": [12.1, 12.3, 12.5], "RPBE": [12.2, 12.4, 12.6], "range": [0.3, 0.3, 0.2], "range_without_RPBE": [0.3, 0.3, 0.2]}}, "backward": {"rev-vdW-DF2_zero_point_change_to_the_top_eV": -0.01, "rev-vdW-DF2_prefactor_over_the_top_at_300_°C_per_s": "9.4e+12", "log10_rate_constant_per_s": {"rev-vdW-DF2": [7.0, 8.1, 8.8], "r²SCAN+rVV10": [6.7, 7.8, 8.6], "optB88-vdW": [6.9, 8.0, 8.8], "RPBE": [6.9, 8.0, 8.8], "range": [0.3, 0.3, 0.2], "range_without_RPBE": [0.3, 0.3, 0.2]}}}, "in_rev-vdW-DF2": {"apart": {"CH3C(C)CHC(CH)CH3*": "C to 3 Ru (×2); C to 1 Ru (×3); H to 1 Ru", "CH3C(C)CHC(C)CH3*": "C to 3 Ru (×2); C to 1 Ru (×2)", "H*": "H to 3 Ru"}, "along_the_path": {"before": {"eV_against_the_top_on_the_structures_mesh": -0.19, "parting_C10–H11_Å": 1.17, "bonded": "C to 3 Ru (×2); C to 1 Ru (×3); H to 1 Ru"}, "top": {"eV_against_the_top_on_the_structures_mesh": 0.0, "parting_C10–H11_Å": 1.56, "bonded": "C to 3 Ru (×2); C to 1 Ru (×2); H to 1 Ru"}, "after": {"eV_against_the_top_on_the_structures_mesh": -0.57, "parting_C10–H11_Å": 3.1, "bonded": "C to 3 Ru (×2); C to 1 Ru (×2); H to 3 Ru"}}, "at_the_top": {"bonds_to_the_slab_Å": {"C1–Ru(s)": [1.99, 2.0, 2.11], "C2–Ru(s)": [2.23], "C9–Ru(s)": [2.24], "C10–Ru(s)": [2.01, 2.02, 2.12], "H11–Ru(s)": [1.68]}, "own_bonds_Å": {"C1–C2": 1.43, "C2–C3": 1.51, "C2–C7": 1.44, "C7–C9": 1.44, "C9–C10": 1.43, "C9–C12": 1.51}, "bader_charge_e": -0.94, "bader_charges_e": {"C1": -0.48, "C2": -0.06, "C3": 0.03, "C7": -0.07, "C9": -0.06, "C10": -0.42, "C12": 0.03}, "work_function_eV": {"clean": 5.3, "with_it": 4.38}, "d_band_centre_of_the_bonded_atoms_when_clean_eV": -1.46, "largest_move_of_a_slab_atom_Å": 0.14, "wavenumbers_cm-1": "778i 117 126 137 172 199 204 242 276 311 383 449 457 479 491 541 575 606 675 862 903 909 984 993 1007 1010 1177 1205 1300 1330 1348 1353 1408 1413 1417 1428 1431 1821 2909 2911 2967 2974 2994 2997 3025", "structure_Å": "C1 0.00 0.00 1.31; C2 -1.00 -0.47 2.22; C3 -0.79 -1.68 3.11; H4 -0.43 -1.35 4.10; H5 -0.04 -2.36 2.68; H6 -1.73 -2.23 3.24; C7 -2.17 0.33 2.42; H8 -2.98 -0.16 2.99; C9 -2.32 1.75 2.24; C10 -1.40 2.41 1.36; H11 -1.42 3.92 1.76; C12 -3.29 2.48 3.14; H13 -4.23 1.91 3.25; H14 -3.53 3.47 2.74; H15 -2.84 2.60 4.14; Ru(s) -1.50 -0.82 0.07; Ru(s) -0.04 1.62 0.13; Ru(s) 1.34 -0.80 0.08; Ru(s) -2.85 1.55 0.07; Ru(s) -1.43 3.98 0.09"}}, "run_times": ["a search for a fragment's poses with the learned potential PET-MAD (79 atoms): 239 s on 16 vCPUs (AMD EPYC).", "a search for a step's saddles with the learned potential PET-MAD (79 atoms): 1,003 s on 16 vCPUs (AMD EPYC).", "rev-vdW-DF2 search for a saddle and its ends in our DFT code, with the learned potential PET-MAD choosing the steps, 2 runs (79 atoms): 287 to 351 s each on 16 vCPUs (AMD EPYC).", "rev-vdW-DF2 relaxation of a slab in our DFT code (64 atoms): 29 s on 16 vCPUs (AMD EPYC).", "rev-vdW-DF2 single point on a slab in our DFT code, with a search for lower electronic states, 3 runs (64 to 79 atoms): 18 to 319 s each on 16 vCPUs (AMD EPYC).", "r²SCAN+rVV10 single point on a slab in our DFT code, with a search for lower electronic states, 2 runs (64 to 79 atoms): 115 to 216 s each on 16 vCPUs (AMD EPYC).", "optB88-vdW single point on a slab in our DFT code, with a search for lower electronic states, 2 runs (64 to 79 atoms): 35 to 53 s each on 16 vCPUs (AMD EPYC).", "RPBE single point on a slab in our DFT code, with a search for lower electronic states, 2 runs (64 to 79 atoms): 31 to 39 s each on 16 vCPUs (AMD EPYC).", "searches for saddles and their ends with a learned potential, and not DFT (79 atoms): 24 s on one shared H100.", "rev-vdW-DF2 force constants of an adsorbate by finite differences in our DFT code, 3 runs (79 atoms): 385 to 400 s each on 16 vCPUs (AMD EPYC)."]}